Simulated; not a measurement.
{"formula": "Fr2P2S6", "space_group": "Immm", "property": "relaxed structure and formation energy", "method": {"name": "r²SCAN+rVV10", "program": "dft", "known_error": "On compounds with a large volume per atom in our tests, it missed measured formation enthalpies by 0.06 eV per atom and volumes by 1.7% on average."}, "notes": ["A learned potential took the relaxation's first steps, and DFT finished it. No distortion of lower symmetry was looked for, except any that an order of spins or orbitals brings, so the crystal may be unstable against one.", "The values with spin–orbit coupling rest on a further run, with no atom moved. All the others leave it out.", "The hull is built from a list of measured and predicted phases of these elements, in the same method. Most of those were relaxed by a learned potential and then loosely by DFT, which in a few left the potential's cell as it was.", "A label such as S1 counts that element's sites, in the structure's order.", "Our list of phases has no other structure of this formula, so none was compared.", "Nearly all the compounds of Fr from which the hull is built are copies of like elements' compounds, so a missing competing phase is likelier than usual.", "Francium has no stable isotope, so this crystal is radioactive.", "The gap in r²SCAN+rVV10 is typically 20 to 30% too narrow, by our tests."], "structure": {"cell": {"a": 7.252, "b": 8.924, "c": 9.582}, "sites": [["Fr", "4g", 0, 0.2648, 0], ["P", "4i", 0, 0, 0.3447], ["S", "4h", 0, 0.1747, 0.5], ["S", "8m", 0.2339, 0, 0.2393]], "relaxed_in": "r²SCAN+rVV10", "before_relaxation": {"source": "a guess, made by putting other elements into another crystal's structure, with its cell estimated from like compounds, by learned potentials and a fit to DFT's volumes", "space_group": "Immm", "cell": {"a": 7.253, "b": 9.263, "c": 9.577}, "sites": [["Fr", "4g", 0, 0.2596, 0], ["P", "4i", 0, 0, 0.3431], ["S", "4h", 0, 0.1698, 0.5], ["S", "8m", 0.2361, 0, 0.2364]]}}, "values": {"formation_energy_eV_per_atom": -0.819, "energy_above_hull_meV_per_atom": 0, "band_gap_eV": 2.19, "gap_is_direct": false, "least_direct_gap_eV": 2.22, "density_g_per_cm3": 3.75, "volume_Å3_per_atom": 31.01, "magnetic_order": "none", "formation_energy_with_spin_orbit_eV_per_atom": -0.82, "band_gap_with_spin_orbit_eV": 2.19, "least_direct_gap_with_spin_orbit_eV": 2.22, "dimensions_of_bonding": 3, "is_polar": false, "nearest_neighbours_Å": {"P–S": 1.97, "Fr–S": 3.67}, "neighbours": {"Fr": "10 S (2 at 3.67, 4 at 3.70 and 4 at 3.79 Å)", "P": "4 S (2 at 1.97 and 2 at 2.16 Å)", "S1": "2 P at 2.16 Å (87° apart) and 2 Fr at 3.67 Å", "S2": "1 P at 1.97 Å and 4 Fr (2 at 3.70 and 2 at 3.79 Å)"}, "shortest_distances_of_other_pairs_Å": {"Fr–P": 4.06}, "lowest_mixture_of_other_formulas": [{"formula": "Fr2PS5", "space_group": "P-1", "share_of_atoms": 0.457, "formation_energy_eV_per_atom": -0.879, "structure_is_by_analogy": true}, {"formula": "P4S7", "space_group": "P2_1/c", "share_of_atoms": 0.314, "formation_energy_eV_per_atom": -0.223, "structure_is_from": "the Materials Project"}, {"formula": "Fr3PS4", "space_group": "Pnma", "share_of_atoms": 0.229, "formation_energy_eV_per_atom": -1.189, "structure_is_by_analogy": true}], "energy_above_that_mixture_meV_per_atom": -76}, "notes_on_the_results": {"notes": ["Through its 4 S, P shares an edge with 1 P. That count leaves out Fr.", "The formation energy is relative to bcc Fr (a calculated form, as the solid has never been made), black P (measured enthalpies usually start from red P or else from white P, which lies higher) and orthorhombic S₈.", "The relaxed crystal is itself among the listed phases, one built by analogy with a form of CsPS₃.", "No moments survive from a start with parallel spins.", "The band gap is indirect, from a point near k = (0, 0, 0.28) to the zone-boundary point k = (0, 0.5, 0.5). The least direct gap lies at the zone-boundary point k = (0, 0.5, 0.5). Here k is in the reciprocal axes of the conventional cell."]}, "run_times": {"relaxation_and_ground_state": ["The learned potential PET-MAD, first guess at the structure, which DFT may not use (10 atoms): 14 s on 4 vCPUs (AMD EPYC).", "r²SCAN+rVV10 single point, 3 runs (10 atoms): from 36 s (3×3×3 k-mesh) to 50 s (5×5×5 k-mesh) on 4 vCPUs (Intel Xeon), summing to 2.1 min.", "r²SCAN+rVV10 relaxation (10 atoms, 32 k-points, 9 steps): 5.2 min on 4 vCPUs (Intel Xeon).", "r²SCAN+rVV10 single point with band energies (10 atoms, 32 k-points, bands at 54 k-points): 19 s on 16 vCPUs (Intel Xeon).", "r²SCAN+rVV10 single point with band energies (10 atoms, 32 k-points, bands at 17 k-points): 46 s on 4 vCPUs (Intel Xeon).", "r²SCAN+rVV10+SOC single point with band energies (10 atoms, 3×3×3 k-mesh, bands at 11 k-points): 46 s on 16 vCPUs (Intel Xeon).", "Together these used 51 vCPU-minutes."]}}